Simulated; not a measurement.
{"material": "amorphous In₁₁Te₈₉", "nominal_atomic_percent": {"In": 11.0, "Te": 89.0}, "how_its_cells_were_made": "A learned potential (a NEP) cooled 6 melts of about 100 atoms (starting temperature 1200 K) at 0.7 to 2.1 K/ps, under 0.3 GPa, and another, PET-MAD, annealed them. VASP, in r²SCAN+rVV10 without spin, then relaxed each glass's atoms and volume at 0 K. The melts were cooled under a load, which was chosen to bring six trial glasses near their measured densities. So fast a quench leaves more disorder than a real glass has, and the composition may really crystallise or unmix.", "cells": 6, "density": {"method": "The volume that VASP's r²SCAN+rVV10 gave after the learned potential's quench.", "known_error": "It was about 4% under the measured density in 32 chalcogenide glasses and films.", "g_per_cm3": 5.73}, "thermal_conductivity": {"method": "Calculated by the harmonic theory of Allen and Feldman, in r²SCAN+rVV10 without spin, by our plane-wave PAW DFT code. That relaxed each cell's atoms again at its volume, to 0.003 eV/Å, and found its force constants by perturbation theory, at 300 eV and Γ. They were interpolated to 4×4×4 wavevectors, with the long-ranged forces of the Born charges. Those forces are left out in cells 2, 4, 5 and 6, and the levels there are smeared by 0.05 eV. A mode's diffusivity sums its couplings to the others by the heat flux, and we gave that sum's delta function a Gaussian's standard deviation of 0.24 to 0.27 meV, which is four spacings of the lower half of the modes. The modes have Bose–Einstein statistics, and the structure is frozen at every temperature. Anharmonicity, the long free paths of sound waves, any electrons' heat and a film's interfaces are left out.", "known_error": "It usually reads low, and it failed its check on changes. For about 35 chalcogenide glasses and films at room temperature, it gave a median of about 0.75 of the measured value, and 0.6 to 1.15 for eight in ten. Most bulk selenides read about 0.7, as did Ge₂Sb₂Te₅, the best-measured film, while one laboratory's films and two Te-rich glasses mostly read high. It followed the changes among bulk Ge–Ga–Se glasses, but among like tellurides it did worse than assuming none. Other temperatures are unchecked, and many such glasses soften or crystallise below 600 K.", "numerical_tests": "In tests on about ten chalcogenide cells, another k-point moved the value at 300 K by up to 4%, and the recommended 500 eV by about 1% at most. Leaving out the Born charges' forces lowered it by 2 to 6%. VASP's force constants, with our own sum, gave 7% more in one cell. Twice the atoms moved GeSe₂'s by −1 ± 3%.", "cautions": ["Some of these results are doubtful; see the notes after them."], "at_300_k_w_per_m_k": 0.133, "its_standard_error_over_the_cells": 0.002, "by_cell_at_300_k_w_per_m_k": {"1": 0.139, "2": 0.128, "3": 0.134, "4": 0.129, "5": 0.128, "6": 0.141}, "thermal_diffusivity_at_300_k_mm2_per_s": 0.12, "by_temperature_w_per_m_k": {"100 K": 0.126, "150 K": 0.13, "200 K": 0.132, "250 K": 0.133, "300 K": 0.133, "400 K": 0.134, "500 K": 0.134, "600 K": 0.134}, "notes_on_the_results": {"cautions": ["In cell 1, some interpolated modes away from Γ are imaginary, and are left out.", "Cell 6: Its response to a field was very uneven, or off by over 10% by the program's estimate, so it was run again without the field."]}}, "minimum_thermal_conductivity": {"method": "Cahill and Pohl's formula, for comparison, with the speeds of sound from Voigt's averages of VASP's r²SCAN+rVV10 elastic constants. For those a learned potential proposed how the ions follow a strain.", "known_error": "It reads high. For about 35 chalcogenides, the value at 300 K was a median 1.3 times the measured one, and 1.1 to 2.1 for eight in ten. Such cells' Young's moduli average about 14% under the measured ones, so the speeds are probably a little low.", "longitudinal_and_transverse_speeds_km_per_s": [2.14, 1.15], "at_300_k_w_per_m_k": 0.22, "at_high_temperature_w_per_m_k": 0.22}, "thermodynamics": {"method": "Our harmonic sums over the same r²SCAN+rVV10 modes of our DFT code, at constant volume.", "known_error": "They weren't checked against measurements. They leave out anharmonicity, expansion, the glass transition and the configurational entropy.", "heat_capacity_j_per_g_k": {"100 K": 0.169, "150 K": 0.184, "200 K": 0.189, "250 K": 0.192, "300 K": 0.194, "400 K": 0.196, "500 K": 0.196, "600 K": 0.197}, "vibrational_entropy_at_300_k_j_per_k_and_mole_of_atoms": 51.5, "zero_point_energy_mev_per_atom": 16.3}, "vibrations": {"method": "Our sums over the same harmonic r²SCAN+rVV10 modes and Allen–Feldman diffusivities of our DFT code, with the cells pooled. A participation ratio is 1 where all atoms share a mode's energy equally.", "known_error": "They weren't checked against measurements. In four cells of various glasses, VASP's wavenumbers agreed within about 5 cm⁻¹ (root mean square). So small a cell describes the lowest band poorly, and overstates a localised mode's participation ratio.", "columns": ["per cent of the modes", "their mean diffusivity in mm²/s", "per cent of the conductivity at 300 K", "their mean participation ratio at Γ", "per cent of the infrared intensity at Γ, by the Born charges of cells 1 and 3"], "by_wavenumber_per_cm": {"0 to 20": [4.3, 0.405, 14.9, 0.44, 1.8], "20 to 40": [14.1, 0.243, 29.0, 0.52, 6.2], "40 to 60": [17.8, 0.17, 25.5, 0.5, 13.2], "60 to 80": [15.7, 0.115, 15.2, 0.42, 14.6], "80 to 100": [9.5, 0.065, 5.2, 0.24, 15.8], "100 to 120": [9.0, 0.047, 3.5, 0.21, 18.6], "120 to 140": [9.0, 0.039, 2.9, 0.21, 11.6], "140 to 160": [10.7, 0.031, 2.7, 0.2, 11.0], "160 to 180": [8.2, 0.016, 1.1, 0.12, 5.2], "180 to 200": [1.6, 0.005, 0.1, 0.06, 2.0]}}, "notes_on_the_results": {"remarks": ["1 of the 6 melts showed Bragg peaks at first, and ended amorphous only when cooled again, faster."]}, "run_times": ["r²SCAN+rVV10 relaxation, perturbation theory with a field and Allen–Feldman sums in our DFT code, 3 runs (97 to 104 atoms): 3,104 to 5,717 s each on 16 vCPUs (AMD EPYC, Intel Xeon).", "r²SCAN+rVV10 relaxation, perturbation theory and Allen–Feldman sums in our DFT code, 4 runs (97 to 103 atoms): 3,010 to 4,279 s each on 16 vCPUs (AMD EPYC)."]}